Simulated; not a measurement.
{"formula": "CaAgGe", "space_group": "Pnma", "property": "electric field gradients and quadrupole couplings", "method": {"name": "r²SCAN", "program": "dft", "known_error": "In our tests on 74 crystals, 83 quadrupole couplings of various elements lay typically 10% from the measured ones, and within 25% four times in five, though small ones can be far off."}, "notes": ["The gradients are for atoms at rest. Vzz is the tensor's principal value of largest size. A coupling is the size of eQVzz/h, for the isotope's tabulated quadrupole moment Q (Stone, IAEA, INDC(NDS)-0833, 2021). A site's number counts its element's sites in the structure's order."], "structure": {"cell": {"a": 21.539, "b": 4.562, "c": 7.853}, "sites": [["Ca", "4c", 0.0002, 0.25, 0.2201], ["Ca", "4c", 0.1672, 0.25, 0.2913], ["Ca", "4c", 0.3338, 0.25, 0.2063], ["Ag", "4c", 0.0643, 0.25, 0.5814], ["Ag", "4c", 0.2635, 0.25, 0.5869], ["Ag", "4c", 0.4042, 0.25, 0.5801], ["Ge", "4c", 0.1029, 0.25, 0.9106], ["Ge", "4c", 0.2276, 0.25, 0.9159], ["Ge", "4c", 0.4266, 0.25, 0.907]], "relaxed_in": "r²SCAN", "starting_structure": "a calculated one from the Materials Project"}, "values": {"sites": {"Ca1": {"Vzz_1e21_V_per_m2": 0.72, "asymmetry": 0.69, "Vzz_axis": "towards a neighbouring Ge", "isotope": "43Ca", "quadrupole_coupling_size_MHz": 0.706, "highest_NQR_line_MHz": 0.144}, "Ca2": {"Vzz_1e21_V_per_m2": 0.99, "asymmetry": 0.19, "Vzz_axis": "towards a neighbouring Ge", "isotope": "43Ca", "quadrupole_coupling_size_MHz": 0.978, "highest_NQR_line_MHz": 0.209}, "Ca3": {"Vzz_1e21_V_per_m2": -0.65, "asymmetry": 0.33, "Vzz_axis": "at 16° to its shortest bond (to Ge)", "isotope": "43Ca", "quadrupole_coupling_size_MHz": 0.64, "highest_NQR_line_MHz": 0.136}, "Ag1": {"Vzz_1e21_V_per_m2": 5.96, "asymmetry": 0.34}, "Ag2": {"Vzz_1e21_V_per_m2": 17.0, "asymmetry": 0.1}, "Ag3": {"Vzz_1e21_V_per_m2": 15.5, "asymmetry": 0.08}, "Ge1": {"Vzz_1e21_V_per_m2": 8.0, "asymmetry": 0.05, "isotope": "73Ge", "quadrupole_coupling_size_MHz": 37.9, "highest_NQR_line_MHz": 6.32}, "Ge2": {"Vzz_1e21_V_per_m2": 8.26, "asymmetry": 0.09, "isotope": "73Ge", "quadrupole_coupling_size_MHz": 39.1, "highest_NQR_line_MHz": 6.52}, "Ge3": {"Vzz_1e21_V_per_m2": 4.37, "asymmetry": 0.38, "isotope": "73Ge", "quadrupole_coupling_size_MHz": 20.7, "highest_NQR_line_MHz": 3.41}}}, "ground_state": {"method": "r²SCAN", "program": "dft", "energy_above_hull_meV_per_atom": 0, "magnetic_order": "none"}, "notes_on_the_results": {"notes": ["At Ag1, Ag2, Ag3, Ge1, Ge2 and Ge3, a coarser mesh of k-points may change the gradient by up to a quarter, or by 0.04 × 10²¹ V/m² where it is small."]}, "run_times": {"this_property": ["r²SCAN single point with electric field gradients, 2 runs (36 atoms): 38 s (140 k-points) and 45 s (80 k-points) on 16 vCPUs (AMD EPYC)."]}}